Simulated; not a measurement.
{"formula": "Zr11Ir4Zn9", "space_group": "Cmmm", "property": "electric field gradients and quadrupole couplings", "method": {"name": "r²SCAN", "program": "dft", "known_error": "These runs use the DFT code's usual PAW data, as the ground state did."}, "notes": ["The gradients are for atoms at rest. Vzz is the tensor's principal value of largest size. A coupling is the size of eQVzz/h, for the isotope's tabulated quadrupole moment Q (Stone, IAEA, INDC(NDS)-0833, 2021). A site's number counts its element's sites in the structure's order.", "Spin–orbit coupling is left out, which can move the gradients at and beside Ir. In our tests it moved some heavy elements' by next to nothing, and Bi's in Bi₂Se₃ by over half.", "The gradients are those of the magnetic state, whose order, uneven filling of the orbitals or slight distortion can give a site a gradient or an asymmetry that the structure's symmetry forbids. Where it makes a site's atoms differ, the largest is given. An NQR line leaves out the hyperfine field of that order, which would split it.", "The remaining notes are on the crystal's structure and ground state.", "r²SCAN can give a metal moments that are too large, or that the real one lacks, and can choose the wrong order."], "caution": "Some of these results are doubtful; see the notes after them.", "values": {"sites": {"Zr1": {"Vzz_1e21_V_per_m2": -6.17, "asymmetry": 0.43, "isotope": "91Zr", "quadrupole_coupling_size_MHz": 26.3, "highest_NQR_line_MHz": 7.62}, "Zr2": {"Vzz_1e21_V_per_m2": 9.97, "asymmetry": 0.14, "isotope": "91Zr", "quadrupole_coupling_size_MHz": 42.4, "highest_NQR_line_MHz": 12.7}, "Zr3": {"Vzz_1e21_V_per_m2": -0.81, "asymmetry": 0.98, "isotope": "91Zr", "quadrupole_coupling_size_MHz": 3.46, "highest_NQR_line_MHz": 0.917}, "Zr4": {"Vzz_1e21_V_per_m2": 10.4, "asymmetry": 0.08, "isotope": "91Zr", "quadrupole_coupling_size_MHz": 44.2, "highest_NQR_line_MHz": 13.2}, "Zr5": {"Vzz_1e21_V_per_m2": 4.93, "asymmetry": 0.69, "isotope": "91Zr", "quadrupole_coupling_size_MHz": 21.0, "highest_NQR_line_MHz": 5.85}, "Ir": {"Vzz_1e21_V_per_m2": 34.1, "asymmetry": 0.61, "Vzz_axis": "along c", "isotope": "191Ir", "quadrupole_coupling_size_MHz": 673, "highest_NQR_line_MHz": 357}, "Zn1": {"Vzz_1e21_V_per_m2": 5.62, "asymmetry": 0.05, "isotope": "67Zn", "quadrupole_coupling_size_MHz": 16.6, "highest_NQR_line_MHz": 4.97}, "Zn2": {"Vzz_1e21_V_per_m2": -2.66, "asymmetry": 0.91, "isotope": "67Zn", "quadrupole_coupling_size_MHz": 7.85, "highest_NQR_line_MHz": 2.11}, "Zn3": {"Vzz_1e21_V_per_m2": -2.38, "asymmetry": 0.96, "isotope": "67Zn", "quadrupole_coupling_size_MHz": 7.02, "highest_NQR_line_MHz": 1.87}}}, "structure": {"cell": {"a": 13.289, "b": 20.148, "c": 3.321}, "sites": [["Zr", "2a", 0, 0, 0], ["Zr", "4g", 0.2961, 0, 0], ["Zr", "4i", 0, 0.1644, 0], ["Zr", "4i", 0, 0.3668, 0], ["Zr", "8p", 0.2329, 0.1723, 0], ["Ir", "8q", 0.156, 0.3979, 0.5], ["Zn", "2c", 0.5, 0, 0.5], ["Zn", "8q", 0.1043, 0.2636, 0.5], ["Zn", "8q", 0.1386, 0.0705, 0.5]], "relaxed_in": "r²SCAN", "starting_structure": "a calculated one from the Alexandria database"}, "ground_state": {"method": "r²SCAN", "program": "dft", "energy_above_hull_meV_per_atom": 50, "magnetic_order": "ferromagnetic", "kind_of_order_is_decided_in_this_method": false}, "notes_on_the_results": {"notes": ["By Löwdin's projections in the DFT code, Ir's d orbitals hold 8.06 electrons, and dxy + dx²−y² − (dxz + dyz)/2 − dz² is +0.02, with z along the axis of Vzz. These counts move charge from anions to cations, so they compare only between sites with like neighbours, and to about 0.03 electron. A positive imbalance makes Vzz more positive, but uneven p orbitals, which aren't counted, often outweigh it.", "The gradient at Ir is less sure than the known error says.", "At Zr1, Zr2, Zr3, Zr4, Zr5, Zn1, Zn2 and Zn3, a coarser mesh of k-points may change the gradient by up to a quarter, or by 0.04 × 10²¹ V/m² where it is small.", "Where the asymmetry is near 1, Vzz's sign and axis say little.", "The remaining notes are on the crystal's structure and ground state.", "The magnetic order is undecided, since the lowest states are too close to rank with confidence."]}, "run_times": {"this_property": ["r²SCAN single point with electric field gradients (24 atoms, 480 k-points, spin-polarised): 4.1 min on 16 vCPUs (Intel Xeon).", "r²SCAN single point with electric field gradients on a coarser k-mesh as a check (24 atoms, 216 k-points, spin-polarised): 2.5 min on 16 vCPUs (Intel Xeon).", "r²SCAN single point (24 atoms, 208 k-points, spin-polarised): 2.3 min on 16 vCPUs (Intel Xeon).", "Together these used 2.4 vCPU-hours."]}}